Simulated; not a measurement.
{"material": "amorphous SiO₂/largely crystalline HfO₂ with an oxide layer of 75% Li and 25% V", "family": "dipole layers between amorphous silica and largely crystalline hafnia", "design": {"dopant": "V", "codopant": "Li", "share": 75}, "added_cations_1e14_per_cm2": {"Li": 5.44, "V": 1.81}, "method": "Learned potentials made this structure. NEP89 quenched the two films, and PET-MAD relaxed them, and then, with every mass set to 25 u, melted the middle of the stack at 5000 K, held it at 3200 K for 4.5 ps, cooled it to 1400 K in 9 ps and then to 100 K, and relaxed it. r²SCAN at 500 eV (PAW, Γ point, dipole correction) then relaxed it for up to 12 steps, towards 0.12 eV/Å. Atoms tagged 0 stayed where the potentials put them, and those tagged 2 moved as one body. The undoped stacks' and crystalline oxides' values were calculated beforehand in the DFT code, with the same PAW files. A threshold shift is the vacuum step of a blank, which is the same stack with a layer of HfO₂, less this stack's.", "check_against_measurements": "This method missed its check: for six elements, differences between mean shifts were 0.32 V off, where 0.25 was allowed and predicting no change gives 0.44. That supports a large change's direction, and not its size. The other quantities are unchecked. No measured shift was compared for Li. No measured shift was compared for V.", "limits": "There is no silicon channel, gate metal or fixed charge, and the layer was put at the interface by hand. The potentials have no explicit long-range electrostatics. PET-MAD's energies favour large dipoles more than r²SCAN's do, so it probably exaggerates differences between layers. The slab's free faces can set its gap. The melt's height is fixed by an assumed volume for each oxide, which the added thickness mostly repeats.", "note": "This is one small glass. Its step scatters from glass to glass by 0.6 to 1.2 V, depending on the layer, so only the mean of many is a prediction. A state's shares are as the DFT code divides it among the atoms, and another division would give other shares.", "zero_of_the_shifts": "The blank only adds HfO₂ to HfO₂, which should shift nothing, yet its vacuum step lies 0.26 ± 0.05 V from that of the stack with no layer, for an unknown cause. So the zero of these shifts is unsure by about that much, and those from the blank were mostly more negative than the measured ones.", "threshold_shift_of_all_cells_V": {"mean": -0.813, "standard_error": 0.087, "cells": 126, "mean_from_the_stack_with_no_layer": -0.547}, "r2SCAN": {"vacuum_step_hafnia_less_silica_eV": -1.304, "slab_gap_eV": 2.821, "highest_filled_state_shares": {"O": 0.94, "Si": 0.0, "Hf": 0.06, "Li": 0.0, "V": 0.0}, "lowest_empty_state_shares": {"O": 0.29, "Si": 0.0, "Hf": 0.04, "Li": 0.0, "V": 0.66}, "threshold_shift_V": -0.284, "largest_force_left_eV_per_angstrom": 0.09, "dopants": {"Li": {"effective_coordination_number": 3.29, "oxygen_bond_angstrom": 1.967, "share_of_its_oxygens_on_Si": 0.6, "share_of_its_oxygens_on_Hf": 0.6}, "V": {"effective_coordination_number": 3.94, "oxygen_bond_angstrom": 1.708, "share_of_its_oxygens_on_Si": 0.12, "share_of_its_oxygens_on_Hf": 0.88}}, "Si_O_Si_bridges": 43, "oxygens_on_one_Si": 11, "O_O_bonds": 0}, "structure_from_the_learned_potentials": {"cell_angstrom": [10.5, 10.5, 28.0], "elements": "O Si O O Si O O O O O O O Si Si O O Si Si O O Si O O O O O O Si Si O Si Si O Si Si Si O Si O O O Si Si O O O O O Si Si O O Si Si O O O O O O Si O O O O Si O O O O Si O O O O Hf O O Hf O O O O O O O Hf O O O O O O Hf O O O O Hf O O O Hf Hf O O Hf Hf O O O O O O O O Hf O Hf O Hf Hf O Hf O Hf O Hf O Hf Hf O Hf O O Hf O Hf Hf O O Hf O Hf Li O V O V Li Li O O Li O Li O Li O O", "tags": "1110101000100111000001001001111110110001010111110001001000010100101100101222221122111122212121221122121111222111111212221222212121112121222112111111111111111111", "positions_angstrom": [[2.18, 6.471, 9.535], [1.479, 8.448, 12.409], [5.051, 3.341, 12.084], [10.174, 3.996, 5.301], [6.272, 2.332, 11.779], [6.128, 1.006, 5.779], [5.727, 1.633, 10.332], [4.032, 7.667, 8.402], [0.287, 7.834, 7.617], [8.171, 8.088, 7.966], [0.266, 7.726, 15.458], [9.475, 1.37, 5.692], [5.433, 10.312, 6.673], [3.013, 5.066, 9.374], [9.638, 8.297, 9.954], [10.423, 2.244, 10.762], [9.619, 8.668, 8.367], [2.504, 10.096, 6.935], [2.319, 4.42, 5.679], [2.261, 8.677, 6.133], [0.765, 8.012, 6.072], [7.112, 7.154, 10.056], [1.303, 0.606, 6.562], [10.314, 9.224, 5.462], [9.129, 6.386, 11.598], [5.412, 8.695, 6.356], [7.575, 3.194, 5.603], [1.846, 5.477, 12.964], [2.827, 9.208, 19.012], [4.415, 5.227, 10.2], [8.417, 7.605, 10.941], [8.862, 1.746, 10.917], [10.319, 4.566, 9.897], [4.936, 7.294, 7.098], [4.497, 6.297, 11.456], [0.752, 3.631, 10.812], [6.409, 2.52, 7.905], [6.594, 1.3, 8.966], [6.242, 6.45, 7.545], [2.249, 3.753, 10.141], [8.523, 5.543, 8.525], [9.046, 9.73, 12.744], [10.264, 0.127, 6.346], [8.133, 1.173, 9.563], [0.921, 4.279, 12.283], [2.407, 8.663, 13.731], [5.865, 6.303, 12.334], [2.743, 2.56, 13.765], [9.132, 2.937, 6.009], [0.816, 5.0, 5.933], [6.099, 10.469, 8.156], [4.114, 7.742, 10.866], [6.217, 2.586, 6.28], [9.75, 4.507, 8.399], [1.073, 6.823, 12.468], [9.269, 3.171, 7.614], [0.504, 5.069, 7.531], [4.152, 6.164, 6.222], [0.719, 6.55, 5.369], [1.914, 8.728, 10.852], [3.755, 4.588, 6.452], [3.388, 5.661, 12.527], [2.544, 9.824, 8.527], [3.454, 4.271, 8.016], [0.07, 9.212, 12.642], [7.463, 6.754, 8.538], [6.263, 1.499, 13.155], [7.792, 2.881, 11.435], [3.888, 0.28, 6.532], [4.923, 3.544, 5.954], [2.977, 8.157, 9.624], [9.679, 10.195, 7.809], [8.988, 7.611, 19.109], [2.714, 2.458, 20.679], [10.488, 2.45, 20.874], [4.118, 7.7, 21.169], [2.746, 0.701, 22.63], [7.997, 0.702, 22.63], [2.078, 8.491, 15.728], [3.2, 6.847, 16.668], [10.482, 5.946, 20.878], [7.992, 4.201, 22.645], [4.963, 2.114, 17.689], [0.89, 5.615, 17.827], [1.634, 8.357, 18.375], [0.064, 1.771, 15.06], [9.364, 4.197, 21.169], [2.742, 4.198, 22.64], [0.307, 0.695, 22.689], [1.776, 5.172, 14.528], [2.705, 5.944, 20.682], [3.683, 4.666, 18.849], [7.955, 5.944, 20.684], [7.452, 6.106, 18.661], [7.964, 2.46, 20.684], [10.488, 9.445, 20.87], [3.976, 3.921, 15.719], [9.266, 4.285, 18.804], [1.455, 2.449, 22.262], [7.994, 7.698, 22.635], [3.396, 0.184, 18.793], [5.553, 7.704, 22.699], [5.298, 7.867, 17.052], [8.851, 8.208, 15.594], [10.155, 4.102, 15.992], [3.938, 7.932, 19.04], [4.118, 4.201, 21.169], [6.706, 2.452, 22.266], [5.234, 9.449, 20.877], [4.697, 1.136, 15.194], [6.681, 0.354, 18.623], [9.29, 0.756, 19.007], [1.909, 2.208, 16.913], [8.552, 1.961, 16.836], [8.0, 6.703, 14.324], [0.303, 7.698, 22.694], [4.956, 4.052, 17.504], [5.558, 0.701, 22.692], [9.37, 7.696, 21.166], [5.55, 4.201, 22.698], [8.001, 9.369, 18.515], [4.123, 0.703, 21.165], [2.742, 7.698, 22.636], [6.702, 5.95, 22.269], [5.239, 2.453, 20.876], [7.579, 2.065, 18.551], [5.231, 5.952, 20.883], [10.387, 0.918, 16.87], [2.712, 9.448, 20.681], [2.549, 6.344, 18.503], [4.676, 2.792, 14.101], [5.33, 7.003, 14.965], [1.454, 9.445, 22.261], [7.986, 8.821, 11.911], [7.964, 9.448, 20.682], [1.534, 3.152, 15.192], [0.3, 4.196, 22.695], [9.374, 0.697, 21.164], [6.704, 9.45, 22.263], [9.415, 9.65, 16.962], [7.071, 8.693, 16.545], [1.45, 5.945, 22.266], [8.678, 6.209, 16.961], [3.58, 0.9, 16.841], [0.272, 6.604, 10.519], [1.588, 10.288, 16.365], [9.883, 5.02, 17.369], [6.245, 4.452, 14.39], [6.396, 6.098, 14.018], [9.585, 6.19, 13.273], [4.058, 2.906, 10.557], [8.538, 9.677, 14.27], [6.748, 4.002, 18.562], [6.262, 0.198, 14.489], [6.475, 7.869, 18.794], [8.906, 2.711, 15.189], [8.959, 0.7, 12.12], [3.574, 5.702, 15.196], [3.974, 9.331, 16.544], [5.835, 5.936, 17.312]]}, "structure_after_r2SCAN": {"cell_angstrom": [10.5, 10.5, 28.0], "elements": "O Si O O Si O O O O O O O Si Si O O Si Si O O Si O O O O O O Si Si O Si Si O Si Si Si O Si O O O Si Si O O O O O Si Si O O Si Si O O O O O O Si O O O O Si O O O O Si O O O O Hf O O Hf O O O O O O O Hf O O O O O O Hf O O O O Hf O O O Hf Hf O O Hf Hf O O O O O O O O Hf O Hf O Hf Hf O Hf O Hf O Hf O Hf Hf O Hf O O Hf O Hf Hf O O Hf O Hf Li O V O V Li Li O O Li O Li O Li O O", "tags": "1110101000100111000001001001111110110001010111110001001000010100101100101222221122111122212121221122121111222111111212221222212121112121222112111111111111111111", "positions_angstrom": [[2.162, 6.51, 9.52], [1.462, 8.504, 12.424], [5.138, 3.425, 12.045], [10.174, 3.996, 5.301], [6.332, 2.386, 11.734], [6.128, 1.006, 5.779], [5.744, 1.669, 10.32], [4.032, 7.667, 8.402], [0.287, 7.834, 7.617], [8.171, 8.088, 7.966], [0.199, 7.866, 15.44], [9.475, 1.37, 5.692], [5.433, 10.312, 6.673], [2.998, 5.108, 9.349], [9.644, 8.325, 9.95], [10.46, 2.255, 10.715], [9.619, 8.668, 8.367], [2.504, 10.096, 6.935], [2.319, 4.42, 5.679], [2.261, 8.677, 6.133], [0.765, 8.012, 6.072], [7.112, 7.167, 10.046], [1.303, 0.606, 6.562], [10.314, 9.224, 5.462], [9.15, 6.408, 11.559], [5.412, 8.695, 6.356], [7.575, 3.194, 5.603], [1.867, 5.506, 12.949], [2.803, 9.338, 18.905], [4.405, 5.268, 10.169], [8.418, 7.626, 10.922], [8.893, 1.768, 10.853], [10.322, 4.581, 9.893], [4.936, 7.294, 7.098], [4.496, 6.351, 11.414], [0.771, 3.65, 10.792], [6.409, 2.52, 7.905], [6.594, 1.3, 8.966], [6.242, 6.45, 7.545], [2.26, 3.8, 10.128], [8.523, 5.543, 8.525], [9.006, 9.769, 12.693], [10.264, 0.127, 6.346], [8.145, 1.167, 9.523], [0.946, 4.304, 12.265], [2.331, 8.797, 13.766], [5.883, 6.345, 12.25], [2.825, 2.58, 13.733], [9.132, 2.937, 6.009], [0.816, 5.0, 5.933], [6.099, 10.469, 8.156], [4.12, 7.801, 10.838], [6.217, 2.586, 6.28], [9.75, 4.507, 8.399], [1.09, 6.863, 12.499], [9.269, 3.171, 7.614], [0.504, 5.069, 7.531], [4.152, 6.164, 6.222], [0.719, 6.55, 5.369], [1.911, 8.757, 10.865], [3.755, 4.588, 6.452], [3.403, 5.723, 12.502], [2.544, 9.824, 8.527], [3.454, 4.271, 8.016], [0.008, 9.194, 12.624], [7.463, 6.754, 8.538], [6.336, 1.548, 13.097], [7.843, 2.926, 11.349], [3.888, 0.28, 6.532], [4.923, 3.544, 5.954], [2.968, 8.202, 9.61], [9.679, 10.195, 7.809], [8.894, 7.692, 19.014], [2.607, 2.534, 20.578], [10.381, 2.525, 20.772], [4.011, 7.775, 21.068], [2.639, 0.777, 22.529], [7.891, 0.777, 22.529], [1.966, 8.701, 15.795], [3.153, 6.954, 16.558], [10.375, 6.022, 20.777], [7.885, 4.276, 22.543], [5.212, 2.22, 17.63], [0.773, 5.885, 17.777], [1.616, 8.54, 18.181], [0.002, 1.862, 15.15], [9.258, 4.272, 21.068], [2.635, 4.274, 22.538], [0.2, 0.77, 22.587], [1.807, 5.176, 14.506], [2.598, 6.02, 20.581], [3.564, 4.729, 18.719], [7.848, 6.02, 20.582], [7.371, 6.168, 18.57], [7.858, 2.536, 20.582], [10.382, 9.52, 20.769], [4.315, 4.136, 15.516], [9.186, 4.463, 18.702], [1.349, 2.525, 22.16], [7.888, 7.773, 22.533], [3.444, 0.308, 18.769], [5.446, 7.78, 22.598], [5.241, 7.926, 16.883], [8.766, 8.246, 15.5], [10.165, 4.204, 15.976], [3.851, 8.017, 18.96], [4.011, 4.276, 21.067], [6.6, 2.528, 22.165], [5.128, 9.525, 20.776], [4.858, 1.212, 15.194], [6.547, 0.361, 18.659], [9.206, 0.828, 18.9], [2.381, 2.554, 16.722], [8.35, 2.045, 16.787], [8.072, 6.823, 14.158], [0.196, 7.773, 22.593], [4.91, 4.169, 17.414], [5.451, 0.776, 22.59], [9.263, 7.771, 21.065], [5.444, 4.276, 22.596], [7.856, 9.411, 18.433], [4.017, 0.778, 21.064], [2.636, 7.773, 22.535], [6.595, 6.025, 22.168], [5.132, 2.529, 20.775], [7.287, 2.146, 18.456], [5.124, 6.028, 20.782], [10.135, 0.927, 16.933], [2.605, 9.524, 20.58], [2.522, 6.428, 18.389], [4.762, 2.831, 14.039], [5.393, 6.979, 14.889], [1.348, 9.52, 22.16], [7.956, 8.853, 11.863], [7.857, 9.523, 20.58], [1.524, 3.15, 15.087], [0.194, 4.272, 22.594], [9.268, 0.772, 21.062], [6.598, 9.525, 22.162], [9.285, 9.692, 16.889], [6.985, 8.802, 16.413], [1.344, 6.02, 22.164], [8.558, 6.308, 16.825], [3.716, 1.024, 16.803], [0.286, 6.65, 10.507], [1.528, 10.544, 16.44], [9.825, 5.187, 17.282], [6.534, 4.505, 14.225], [6.493, 6.135, 13.894], [9.696, 6.329, 13.216], [4.158, 3.082, 10.514], [8.47, 9.769, 14.212], [6.64, 4.147, 18.58], [6.485, 0.277, 14.465], [6.377, 7.94, 18.659], [8.87, 2.88, 15.217], [8.986, 0.73, 12.055], [3.629, 5.84, 15.069], [3.915, 9.44, 16.513], [5.751, 6.011, 17.258]]}, "run_times": ["melt and quench of 2 cells with the learned potential PET-MAD, 64 runs (160 atoms): 2,052 to 5,844 s each on 4 vCPUs (AMD EPYC, Intel Xeon).", "r²SCAN relaxation, 127 runs (160 atoms): 99 to 671 s each on 16 vCPUs (AMD EPYC, Intel Xeon).", "HSE06 single point, 4 runs (160 atoms): 463 to 882 s each on 16 vCPUs (AMD EPYC, Intel Xeon)."]}